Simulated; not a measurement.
{"formula": "Co8PdS8", "space_group": "Fm-3m", "property": "magnetic ground state among collinear orders", "method": {"name": "r²SCAN", "program": "dft", "known_error": "On metals of V to Ni other than oxides and halides in our tests, it told rightly whether a magnet has a net moment or is an antiferromagnet in 82 of 96, made strong magnets' net moments 14% too large on average, and gave moments to 13 of 22 that have no magnetic order. Its competing phases and elements may have used one too. Put on one zero, their energies agreed within 0.13 meV per atom in nine of ten, but about one magnetic run in fifty ended in another state."}, "notes": ["The moments are spins alone, and a site's is that within a sphere whose radius is about 0.4 of its atom's shortest bond."], "caution": "Some of these results are doubtful; see the notes after them.", "structure": {"cell": {"a": 9.933}, "sites": [["Co", "32f", 0.3736, 0.3736, 0.3736], ["Pd", "4a", 0, 0, 0], ["S", "8c", 0.25, 0.25, 0.25], ["S", "24e", 0.2493, 0, 0]], "relaxed_in": "r²SCAN", "starting_structure": "a calculated one from the Open Quantum Materials Database"}, "values": {"magnetic_order": "antiferromagnetic", "kind_of_order_is_decided_in_this_method": false, "net_moment_μB_per_formula_unit": 0.0, "site_moments_μB": {"Co": [0.54, -0.54]}, "list_of_orders": [{"order": "the ground state's order (spins opposed in 1/3 of the Co–Co pairs at 2.51 Å, 2/3 at 3.45 Å and all at 4.27 Å)", "energy_meV_per_magnetic_atom": -3.3}, {"order": "spins opposed in none of the Co–Co pairs at 2.51 Å, all at 3.45 Å and all at 4.27 Å (0.6 μB on only half of the Co)", "energy_meV_per_magnetic_atom": -3.0}, {"order": "spins opposed in half of the Co–Co pairs at 2.51 Å, half at 3.45 Å and all at 4.27 Å (0.3 to 0.7 μB on Co)", "energy_meV_per_magnetic_atom": -2.9}, {"order": "spins opposed in half of the Co–Co pairs at 2.51 Å, half at 3.45 Å and all at 4.27 Å (0.2 to 0.7 μB on Co)", "energy_meV_per_magnetic_atom": -2.8}, {"order": "no moments", "energy_meV_per_magnetic_atom": 0}]}, "ground_state": {"method": "r²SCAN", "program": "dft", "energy_above_hull_meV_per_atom": 53}, "notes_on_the_results": {"notes": ["By their coarse meshes of k-points, the list's energies can be several meV off.", "The magnetic order is undecided, since the lowest states are too close to rank with confidence. The values are for one of them. Spins are opposed in 1/3 of the Co–Co pairs at 2.51 Å and in 2/3 at 3.47 Å. The spins form alternating (100) layers, 2.5 Å apart. DFT often gives a metal weak moments that the real one lacks, so this one's may not be real.", "This is the lowest state found from 27 collinear starts. The list's distances and energies, per Co, are from rougher runs with fewer k-points, on the structure relaxed from parallel spins. With the two compared states relaxed and with the full k-points, this state lies 3.9 meV per Co below the state without moments."]}}